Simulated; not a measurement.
{"material": "amorphous SiO₂/largely crystalline HfO₂ with an oxide layer of 50% Nd and 50% W", "family": "dipole layers between amorphous silica and largely crystalline hafnia", "design": {"dopant": "W", "codopant": "Nd", "share": 50}, "added_cations_1e14_per_cm2": {"Nd": 3.63, "W": 3.63}, "method": "Learned potentials made this structure. NEP89 quenched the two films, and PET-MAD relaxed them, and then, with every mass set to 25 u, melted the middle of the stack at 5000 K, held it at 3200 K for 4.5 ps, cooled it to 1400 K in 9 ps and then to 100 K, and relaxed it. r²SCAN in our DFT code at 500 eV (PAW, Γ point, dipole correction) then relaxed it for up to 12 steps, towards 0.12 eV/Å. Atoms tagged 0 stayed where the potentials put them, and those tagged 2 moved as one body. The undoped stacks' and crystalline oxides' values were calculated beforehand in our DFT code, with the same PAW files. A threshold shift is the vacuum step of a blank, which is the same stack with a layer of HfO₂, less this stack's. The learned potential is poor for open 4f shells, so it melted La in place of Nd, and only the DFT relaxation tells the two apart. There Nd is trivalent, with its 4f electrons held in the core, so their levels are left out of the gap.", "check_against_measurements": "This method missed its check: for six elements, differences between mean shifts were 0.32 V off, where 0.25 was allowed and predicting no change gives 0.44. That supports a large change's direction, and not its size. The other quantities are unchecked. No measured shift was compared for Nd. No measured shift was compared for W.", "limits": "There is no silicon channel, gate metal or fixed charge, and the layer was put at the interface by hand. The potentials have no explicit long-range electrostatics. PET-MAD's energies favour large dipoles more than r²SCAN's do, so it probably exaggerates differences between layers. The slab's free faces can set its gap. The melt's height is fixed by an assumed volume for each oxide, which the added thickness mostly repeats.", "note": "This is one small glass. Its step scatters from glass to glass by 0.6 to 1.2 V, depending on the layer, so only the mean of many is a prediction. A state's shares are as our DFT code divides it among the atoms, and another division would give other shares.", "caution": "Some of these results are doubtful; see the notes after them.", "zero_of_the_shifts": "The blank only adds HfO₂ to HfO₂, which should shift nothing, yet its vacuum step lies 0.26 ± 0.05 V from that of the stack with no layer, for an unknown cause. So the zero of these shifts is unsure by about that much, and those from the blank were mostly more negative than the measured ones.", "threshold_shift_of_all_cells_V": {"mean": -0.322, "standard_error": 0.081, "cells": 128, "mean_from_the_stack_with_no_layer": -0.058}, "r2SCAN": {"vacuum_step_hafnia_less_silica_eV": -3.412, "slab_gap_eV": 1.144, "highest_filled_state_shares": {"Si": 0.04, "O": 0.94, "Hf": 0.0, "Nd": 0.02, "W": 0.0}, "lowest_empty_state_shares": {"Si": 0.0, "O": 0.37, "Hf": 0.06, "Nd": 0.0, "W": 0.56}, "threshold_shift_V": 1.499, "largest_force_left_eV_per_angstrom": 0.084, "dopants": {"Nd": {"effective_coordination_number": 5.32, "oxygen_bond_angstrom": 2.375, "share_of_its_oxygens_on_Si": 0.79, "share_of_its_oxygens_on_Hf": 0.16}, "W": {"effective_coordination_number": 4.71, "oxygen_bond_angstrom": 1.847, "share_of_its_oxygens_on_Si": 0.33, "share_of_its_oxygens_on_Hf": 0.62}}, "Si_O_Si_bridges": 38, "oxygens_on_one_Si": 20, "O_O_bonds": 0}, "structure_from_the_learned_potentials": {"cell_angstrom": [10.5, 10.5, 30.0], "elements": "Si Si O O O O Si Si O Si Si Si O O Si O O O O O Si Si Si O Si Si O O Si Si O Si O O O O O Si Si O O O O O O O O O O O Si O Si O O O Si O O O Si O O O O O O O O Si Si O O O O O O O O Hf Hf O Hf Hf O O Hf O O Hf Hf O O O Hf O O O O O O O Hf O O Hf Hf Hf Hf O O Hf Hf O O O Hf Hf O O O O O O Hf O O Hf Hf O O O O Hf O O Hf O O O Hf O Hf O O O O Nd Nd Nd O W O O O O O O O O O W Nd O W O W O O O", "tags": "01010001011101111101010101100000111011110001101110110101101000011001101012222211222222211221121212121111111222211221222111212212121221111122111111111111111111111111111111", "positions_angstrom": [[0.085, 1.847, 6.271], [0.97, 7.99, 9.189], [5.733, 1.923, 8.934], [1.552, 2.746, 11.327], [9.48, 2.924, 5.64], [9.494, 8.159, 6.211], [8.336, 3.964, 6.267], [10.42, 7.894, 11.797], [6.788, 7.422, 5.981], [3.154, 2.851, 11.295], [6.899, 1.902, 10.058], [6.99, 8.294, 14.963], [6.843, 3.628, 5.692], [4.051, 6.452, 12.427], [5.034, 7.238, 11.307], [3.202, 4.059, 12.429], [6.116, 6.044, 11.048], [8.704, 5.892, 17.345], [8.656, 5.58, 6.162], [7.731, 4.645, 12.652], [0.212, 9.227, 6.562], [0.01, 2.273, 11.254], [4.4, 2.756, 8.538], [10.188, 0.735, 11.156], [8.275, 7.118, 6.643], [8.922, 6.868, 9.605], [1.011, 8.49, 10.726], [4.267, 8.167, 5.2], [3.259, 9.254, 5.95], [3.869, 7.798, 8.318], [1.657, 8.867, 5.839], [5.261, 3.991, 5.953], [2.921, 8.451, 15.402], [8.419, 5.452, 10.159], [0.366, 6.391, 12.201], [4.216, 2.88, 5.328], [7.137, 9.504, 13.974], [4.103, 8.194, 16.425], [7.247, 4.904, 11.114], [3.634, 3.356, 9.827], [1.594, 2.156, 5.722], [10.28, 0.24, 6.075], [2.362, 7.375, 8.746], [4.596, 7.698, 9.775], [10.287, 8.806, 13.132], [8.092, 7.309, 8.263], [8.27, 1.6, 9.248], [3.87, 1.544, 11.767], [9.644, 9.853, 17.629], [3.715, 9.208, 7.52], [9.026, 0.552, 16.6], [8.999, 7.884, 10.896], [5.203, 6.975, 5.879], [6.795, 3.451, 10.604], [8.313, 3.641, 7.847], [5.676, 8.478, 15.943], [6.924, 3.77, 13.788], [0.012, 2.103, 7.872], [10.44, 6.736, 9.055], [4.516, 6.73, 7.318], [3.172, 1.799, 5.999], [5.078, 5.465, 5.253], [3.427, 1.845, 7.61], [9.932, 2.759, 12.719], [9.975, 3.304, 10.09], [3.462, 0.288, 5.442], [4.916, 3.97, 7.565], [5.415, 8.579, 12.043], [6.842, 0.85, 11.264], [9.313, 2.744, 8.741], [4.038, 5.121, 13.35], [0.502, 9.185, 8.18], [8.382, 8.014, 15.839], [4.3, 4.341, 22.988], [1.824, 2.586, 24.745], [4.633, 6.09, 24.799], [9.883, 2.583, 24.8], [1.824, 6.088, 24.746], [5.197, 2.06, 17.524], [9.366, 5.952, 19.337], [3.19, 9.587, 23.272], [7.073, 9.589, 24.744], [5.778, 7.836, 24.374], [0.526, 4.333, 24.375], [4.3, 0.838, 22.988], [1.773, 7.838, 22.787], [0.526, 7.834, 24.374], [2.759, 4.735, 18.926], [5.419, 7.824, 19.211], [0.529, 0.834, 24.375], [8.441, 9.586, 23.272], [1.509, 0.798, 16.041], [4.9, 0.569, 15.345], [9.553, 0.835, 22.987], [4.057, 2.87, 19.121], [7.023, 7.834, 22.787], [3.359, 0.877, 19.388], [1.824, 9.586, 24.745], [0.357, 2.616, 20.986], [7.074, 6.089, 24.747], [2.886, 6.103, 21.122], [2.783, 9.627, 21.164], [6.695, 4.243, 20.647], [0.935, 3.695, 15.902], [5.302, 4.489, 19.083], [1.493, 7.853, 20.686], [1.493, 4.421, 20.636], [3.189, 6.09, 23.273], [5.776, 0.837, 24.375], [4.632, 9.587, 24.799], [7.071, 2.586, 24.744], [2.443, 5.28, 16.628], [6.854, 0.748, 20.654], [9.884, 6.084, 24.797], [1.773, 4.337, 22.789], [1.133, 6.562, 16.683], [8.44, 2.584, 23.273], [8.44, 6.085, 23.272], [4.63, 2.59, 24.8], [8.24, 9.447, 21.083], [2.923, 2.806, 20.955], [0.353, 6.095, 20.845], [9.55, 4.333, 22.988], [8.115, 2.527, 21.135], [3.19, 2.589, 23.272], [7.023, 0.836, 22.788], [0.322, 9.83, 20.469], [5.775, 4.338, 24.376], [9.478, 2.622, 19.49], [7.02, 4.338, 22.789], [5.621, 6.047, 20.995], [1.773, 0.839, 22.787], [9.551, 7.836, 22.985], [6.734, 7.777, 20.737], [10.491, 7.835, 19.177], [2.874, 7.913, 19.298], [4.244, 9.515, 19.61], [5.653, 2.396, 20.455], [4.302, 7.839, 22.986], [9.883, 9.584, 24.799], [1.738, 1.001, 20.631], [8.161, 6.114, 21.008], [4.2, 6.216, 19.469], [5.633, 9.57, 21.144], [6.907, 6.707, 14.529], [5.4, 4.386, 13.804], [7.393, 0.469, 16.663], [0.559, 8.537, 15.322], [0.754, 4.543, 13.264], [5.236, 0.155, 12.841], [9.9, 6.044, 14.746], [1.16, 2.204, 16.951], [3.034, 5.265, 14.664], [0.12, 4.326, 19.035], [8.599, 0.694, 19.415], [7.015, 2.192, 13.744], [3.97, 6.684, 17.159], [2.816, 2.86, 17.375], [9.577, 2.001, 17.182], [8.135, 4.194, 19.257], [4.17, 9.568, 17.455], [5.567, 0.438, 16.949], [8.756, 0.488, 12.913], [7.674, 4.356, 15.193], [9.323, 9.351, 19.405], [8.099, 7.988, 19.122], [8.375, 6.021, 15.59], [5.99, 0.04, 18.902], [9.607, 0.157, 15.192], [0.878, 1.63, 18.783]]}, "structure_after_r2SCAN": {"cell_angstrom": [10.5, 10.5, 30.0], "elements": "Si Si O O O O Si Si O Si Si Si O O Si O O O O O Si Si Si O Si Si O O Si Si O Si O O O O O Si Si O O O O O O O O O O O Si O Si O O O Si O O O Si O O O O O O O O Si Si O O O O O O O O Hf Hf O Hf Hf O O Hf O O Hf Hf O O O Hf O O O O O O O Hf O O Hf Hf Hf Hf O O Hf Hf O O O Hf Hf O O O O O O Hf O O Hf Hf O O O O Hf O O Hf O O O Hf O Hf O O O O Nd Nd Nd O W O O O O O O O O O W Nd O W O W O O O", "tags": "01010001011101111101010101100000111011110001101110110101101000011001101012222211222222211221121212121111111222211221222111212212121221111122111111111111111111111111111111", "positions_angstrom": [[0.085, 1.847, 6.271], [0.991, 8.023, 9.187], [5.733, 1.923, 8.934], [1.549, 3.051, 11.353], [9.48, 2.924, 5.64], [9.494, 8.159, 6.211], [8.336, 3.964, 6.267], [10.398, 8.082, 11.734], [6.788, 7.422, 5.981], [3.16, 3.021, 11.318], [6.89, 2.012, 10.051], [7.027, 8.607, 14.798], [6.843, 3.628, 5.692], [4.075, 6.673, 12.391], [5.081, 7.393, 11.265], [3.241, 4.278, 12.399], [6.11, 6.153, 11.019], [8.729, 6.303, 17.191], [8.656, 5.58, 6.162], [7.685, 4.805, 12.647], [0.212, 9.227, 6.562], [0.043, 2.476, 11.242], [4.4, 2.756, 8.538], [10.291, 0.929, 11.17], [8.275, 7.118, 6.643], [8.938, 6.926, 9.596], [1.027, 8.631, 10.687], [4.267, 8.167, 5.2], [3.259, 9.254, 5.95], [3.869, 7.798, 8.318], [1.657, 8.867, 5.839], [5.261, 3.991, 5.953], [2.892, 8.878, 15.244], [8.447, 5.526, 10.192], [0.393, 6.621, 12.2], [4.216, 2.88, 5.328], [7.173, 9.848, 13.857], [4.107, 8.63, 16.223], [7.234, 5.013, 11.094], [3.668, 3.397, 9.832], [1.594, 2.156, 5.722], [10.28, 0.24, 6.075], [2.362, 7.375, 8.746], [4.612, 7.808, 9.756], [10.211, 9.057, 13.025], [8.092, 7.309, 8.263], [8.275, 1.636, 9.311], [3.786, 1.708, 11.889], [9.666, 10.312, 17.447], [3.715, 9.208, 7.52], [9.04, 0.968, 16.384], [8.99, 8.0, 10.843], [5.203, 6.975, 5.879], [6.766, 3.56, 10.582], [8.313, 3.641, 7.847], [5.679, 8.833, 15.74], [6.89, 3.977, 13.806], [0.012, 2.103, 7.872], [10.466, 6.764, 9.103], [4.516, 6.73, 7.318], [3.172, 1.799, 5.999], [5.078, 5.465, 5.253], [3.427, 1.845, 7.61], [9.921, 2.99, 12.679], [9.983, 3.412, 10.032], [3.462, 0.288, 5.442], [4.916, 3.97, 7.565], [5.493, 8.73, 11.995], [6.833, 1.017, 11.314], [9.313, 2.744, 8.741], [4.051, 5.357, 13.306], [0.502, 9.185, 8.18], [8.417, 8.328, 15.667], [4.298, 4.852, 22.768], [1.822, 3.096, 24.526], [4.631, 6.601, 24.58], [9.881, 3.094, 24.58], [1.822, 6.599, 24.526], [5.232, 2.538, 17.285], [9.396, 6.436, 19.114], [3.188, 10.098, 23.053], [7.071, 10.1, 24.524], [5.776, 8.347, 24.154], [0.524, 4.843, 24.155], [4.298, 1.349, 22.769], [1.77, 8.349, 22.567], [0.523, 8.345, 24.154], [2.768, 5.234, 18.714], [5.43, 8.324, 19.004], [0.527, 1.344, 24.156], [8.439, 10.097, 23.052], [1.528, 1.276, 15.808], [4.919, 0.958, 15.136], [9.551, 1.346, 22.768], [4.083, 3.351, 18.867], [7.021, 8.345, 22.567], [3.377, 1.368, 19.177], [1.822, 10.096, 24.526], [0.364, 3.112, 20.787], [7.072, 6.6, 24.527], [2.913, 6.607, 20.91], [2.801, 10.124, 20.958], [6.7, 4.742, 20.423], [0.922, 4.146, 15.713], [5.315, 4.978, 18.87], [1.507, 8.354, 20.467], [1.514, 4.913, 20.411], [3.187, 6.6, 23.053], [5.773, 1.347, 24.155], [4.63, 10.097, 24.58], [7.068, 3.096, 24.524], [2.391, 5.744, 16.482], [6.854, 1.254, 20.43], [9.881, 6.595, 24.578], [1.771, 4.848, 22.57], [1.08, 7.027, 16.512], [8.438, 3.094, 23.054], [8.438, 6.595, 23.052], [4.628, 3.101, 24.581], [8.256, 9.958, 20.884], [2.939, 3.304, 20.73], [0.387, 6.578, 20.636], [9.548, 4.843, 22.769], [8.123, 3.024, 20.935], [3.188, 3.1, 23.052], [7.02, 1.347, 22.568], [0.351, 10.326, 20.274], [5.773, 4.849, 24.156], [9.496, 3.107, 19.289], [7.018, 4.849, 22.57], [5.642, 6.549, 20.77], [1.771, 1.35, 22.568], [9.549, 8.346, 22.766], [6.751, 8.276, 20.51], [10.491, 8.325, 19.005], [2.879, 8.418, 19.084], [4.258, 10.01, 19.4], [5.666, 2.899, 20.242], [4.299, 8.349, 22.766], [9.881, 10.095, 24.579], [1.75, 1.496, 20.398], [8.18, 6.626, 20.802], [4.218, 6.713, 19.235], [5.642, 10.071, 20.94], [6.933, 7.026, 14.349], [5.371, 4.609, 13.847], [7.415, 0.889, 16.474], [0.514, 8.923, 15.114], [0.824, 4.748, 13.154], [5.245, 0.29, 12.747], [9.854, 6.204, 14.573], [1.151, 2.656, 16.739], [3.003, 5.594, 14.57], [0.144, 4.801, 18.821], [8.6, 1.193, 19.212], [7.026, 2.405, 13.779], [3.955, 7.143, 16.998], [2.804, 3.309, 17.197], [9.599, 2.422, 16.937], [8.158, 4.678, 19.077], [4.213, 10.022, 17.246], [5.585, 0.896, 16.732], [8.75, 0.778, 12.812], [7.594, 4.638, 15.208], [9.336, 9.85, 19.212], [8.097, 8.509, 18.901], [8.356, 6.303, 15.43], [5.989, 0.546, 18.708], [9.644, 0.491, 15.016], [0.874, 2.095, 18.592]]}, "notes_on_the_results": {"known_limit": "Where our DFT code holds a lanthanide's 4f shell in the core, it uses pslibrary's PAW files with an added f projector. That projector was set by agreement with VASP, so a repeat in VASP isn't wholly independent. "}, "run_times": ["melt and quench of 2 cells with the learned potential PET-MAD, 64 runs (170 atoms): 2,180 to 5,684 s each on 4 vCPUs (AMD EPYC, Intel Xeon).", "r²SCAN relaxation in our DFT code, 128 runs (170 atoms): 143 to 1,262 s each on 16 vCPUs (AMD EPYC, Intel Xeon).", "HSE06 single point in our DFT code, 4 runs (170 atoms): 430 to 771 s each on 16 vCPUs (AMD EPYC, Intel Xeon)."]}